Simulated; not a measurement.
{"formula": "BaBi2B4O10", "space_group": "P2_1/c", "property": "point defect", "of": {"defect": "Si on B's site", "site": ["B", "4e", 0.2166, 0.5842, 0.3276]}, "method": {"name": "r²SCAN supercell at one k-point, searched from several starting structures in PBEsol, corrected for its size, and set against HSE06's band edges", "program": "VASP 6.6.1, with our DFT code for the band edges and the permittivity, and pydefect 0.10.1 for the correction"}, "notes": ["The remaining notes are on the crystal's structure and ground state.", "With spin–orbit coupling a gap in r²SCAN is usually too narrow, so it needn't be nearer the real one than the gap without."], "caution": "Some of these results are doubtful; see the notes after them.", "values": {"host_band_gap_eV": 4.7, "stable_charges": [1, 0, -1], "transition_levels": [{"charges": "+1/0", "above_valence_band_eV": 3.54, "below_conduction_band_eV": 1.16, "kind": "electron localised at the defect"}, {"charges": "0/-1", "above_valence_band_eV": null, "below_conduction_band_eV": null}], "formation_energy_with_fermi_level_at_valence_band_top_eV": {"+1": -1.59, "0": 1.95, "-1": 6.04}, "formation_energy_with_fermi_level_in_mid_gap_eV": 0.76, "growth_for_these_energies": {"favours_the_defect": "most", "chemical_potentials_from_elements_at_0_K_eV": {"Si": -4.61, "B": -3.13}, "in_equilibrium_with": ["elemental Bi", "solid Bi₄Si₃O₁₂ from the Materials Project", "solid Ba₃Si₂B₆O₁₆ from the Materials Project", "solid BaSi₂B₂O₈ from the Materials Project"]}, "unpaired_electrons": {"+1": 0, "0": 1, "-1": 0}, "capture_of_a_carrier": {"charge_before": 0, "captures": "hole", "zero_phonon_line_eV": 3.54, "relaxation_energy_eV": 1.18, "mean_phonon_energy_meV": 54, "huang_rhys_factor": 21.8, "classical_barrier_to_nonradiative_capture_eV": 1.18, "emission_peak_if_radiative_eV": 2.36, "emission_width_at_300_K_eV": 0.67}}, "structure": {"cell": {"a": 10.173, "b": 6.392, "c": 12.491, "beta": 102.99}, "sites": [["Ba", "4e", 0.1276, 0.0936, 0.3765], ["Bi", "4e", 0.273, 0.6493, 0.6283], ["Bi", "4e", 0.4834, 0.178, 0.6169], ["B", "4e", 0.0063, 0.1094, 0.1048], ["B", "4e", 0.1971, 0.1292, 0.659], ["B", "4e", 0.2166, 0.5842, 0.3276], ["B", "4e", 0.3879, 0.2049, 0.8297], ["O", "4e", 0.0556, 0.5818, 0.6374], ["O", "4e", 0.0889, 0.2353, 0.5766], ["O", "4e", 0.1264, 0.6641, 0.3996], ["O", "4e", 0.1323, 0.0083, 0.73], ["O", "4e", 0.2733, 0.5024, 0.0966], ["O", "4e", 0.2874, 0.7272, 0.7982], ["O", "4e", 0.2889, 0.2124, 0.2257], ["O", "4e", 0.313, 0.0653, 0.8885], ["O", "4e", 0.4385, 0.124, 0.4054], ["O", "4e", 0.4959, 0.0965, 0.7901]], "relaxed_in": "r²SCAN", "starting_structure": "a calculated one from the Materials Project"}, "ground_state": {"method": "r²SCAN", "program": "our DFT code", "energy_above_hull_meV_per_atom": 0, "magnetic_order": "none"}, "notes_on_the_results": {"notes": ["Charges from +1 to −1 were calculated, in a supercell of 136 atoms whose images lie 12.0 Å apart. There, at one mean-value k-point, away from Γ, VASP relaxed 13 defect structures with PBEsol, and then, with r²SCAN, the best at each charge that the defect held. A relaxation stops, often at its first step in the second functional, once it is predicted to gain under 4 meV more in the first or 8 meV in the second, and that gain is counted. One that runs out of steps may have up to 50 meV left. The size correction (after Kumagai and Oba) uses a static permittivity of 11.1 to 16.0 by axis. Of three sites it is on the one that is lowest at a charge of +1, by 0.12 and 0.18 eV in PBEsol. Its other charges were started only there, and on another site its levels may differ. Of the four sites that B has, only three were calculated.", "Aligned by the mean electrostatic potential, HSE06's valence-band top lies 0.59 eV below r²SCAN's, and its conduction-band bottom 0.22 eV above r²SCAN's, whose gap is 3.89 eV with the supercell's settings. These values leave out spin–orbit coupling, which narrows the ground state's gap by 0.41 eV. Unless it is said below, a deep level stays put while those edges move, so its depth changes by that edge's shift.", "At the level (+1/0) the electron is localised on a single Bi (one with 5 O neighbours). Its energy is taken from the orbital that it fills, in the distorted cell with that orbital empty, since r²SCAN would spread it out, and moves with the conduction-band bottom from r²SCAN to HSE06. The level (0/−1) isn't settled, since if the localised electron comes out too deep, it comes out too near the conduction band. The crossing (+1/−1) doesn't depend on that, and lies 3.82 eV above the valence-band top.", "At a charge of +1, it has 4 O at 1.60 to 1.63 Å, where B had 4 O at 1.45 to 1.51 Å. At a charge of −1, it has 4 O at 1.58 to 1.64 Å, where B had 4 O at 1.45 to 1.51 Å, and 2 Bi atoms have moved 0.6 to 0.7 Å off their sites. At a charge of 0 the defect has the localised electron. 61% of its orbital is on one Bi, with 7% on one O nearby. The Bi's 5 bonds to O, of 2.22 to 2.55 Å, lengthen by between 0.00 and 0.47 Å.", "At a charge of 0 the defect can capture a hole from the valence-band top, which frees 3.54 eV. The atoms then move, by 4.3 amu^½ Å in mass-weighted distance, and give 1.18 eV to phonons, so the emission peaks at 2.36 eV. Of that relaxation, 0.28 eV is the correction for the cell's size, mostly for the ions' polarisation beyond it. The motion and its forces are only those within the cell. By the forces that set off that motion, the phonons' mean energy is 54 meV, and so the Huang–Rhys factor is 22. That makes the band 0.59 eV wide at half its height in the cold, and 0.67 eV at 300 K. The two states' parabolas cross 1.2 eV up, which is the classical barrier to capture without light. Any error in HSE06's gap passes into these energies. Stiff modes rule the phonons' mean energy, so the Huang–Rhys factor is a lower bound. The hole is taken from its band's edge, though by this method it first traps itself in this crystal, by 0.51 eV, which would lower the zero-phonon line by as much. In our tests in GaN, this method's emission peaks were 0.15 to 0.9 eV too low.", "By this method an electron also traps itself in the perfect crystal, by 0.56 eV, so no more than the rest of its depth binds it to the defect.", "These numbers aren't settled, and are only for information. Counted from the valence-band top, the runs put the level (0/−1) at 4.10 eV.", "O₂ is taken as no richer than at 1000 K and 1 bar, and all else is at 0 K. With the Fermi level less than 1.59 eV above the valence-band top its energy is below zero, so it would form until it had pushed the Fermi level back.", "The charge 0 is stable by only 0.28 eV, which is within this method's error, so it may not be stable at all. Only the nearest neighbours are listed, so longer bonds may be left out. In such a compound of Bi, HSE06's gap may be too wide as well as too narrow, and the levels' depths err with it. The edges' error also passes into the formation energies of charged states, and of those with a shallow or localised carrier.", "The remaining notes are on the crystal's structure and ground state.", "The ground state's band edges weren't searched for again with spin–orbit coupling, so its gap with that may be too wide.", "Without spin–orbit coupling, a wide gap in r²SCAN of an oxide of Bi is typically within about 10% of the measured edge of absorption."], "on_the_method": {"known_error": "Twenty donors' levels were 0.15 eV from measured ones on average, but the seven deeper than 0.1 eV were 0.4 off and the worst 1.4; formation energies were 0.5 eV off for Schottky and Frenkel pairs, nearly all in halides, and a like calculation of neutral oxygen vacancies was 0.8 eV off."}}, "run_times": {"this_property": ["Our DFT code, r²SCAN single point (68 atoms, 18 k-points): 20 s on 16 vCPUs (AMD EPYC).", "Our DFT code, HSE06 single point with band energies (68 atoms, 12 k-points, bands at 2 k-points): 6.1 min on 32 vCPUs (AMD EPYC).", "Our DFT code, r²SCAN single point with band energies (68 atoms, 30 k-points, bands at 4 k-points): 18 s on 16 vCPUs (AMD EPYC).", "Our DFT code, r²SCAN DFPT Γ-point phonons, permittivity and Born charges with their ground state (68 atoms, 18 k-points, further k-points of its own for the field's response): 7.0 min on 16 vCPUs (AMD EPYC).", "pydefect, finite-size charge corrections, 19 runs: 2 to 8 s each on 4 vCPUs (AMD EPYC), summing to 83 s.", "Its runs, timed or not, include those on the perfect crystal, and any on an element, but not those behind its hull of competing phases."]}}